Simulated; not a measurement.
{"formula": "TaNiTe2", "space_group": "P2_1/c", "property": "Bader charges", "method": {"name": "r²SCAN+rVV10, with Bader's analysis of the density", "program": "our DFT code", "known_error": "In our tests on over 100 crystals, our DFT code's and VASP's mean charges of an element differed by 0.01 e in the median, and by about 0.3 e at most, in perchlorates, where our DFT code's match a calculation with all the electrons."}, "notes": ["A Bader charge is not an oxidation state: in a salt it's usually smaller, and in an alloy it also counts how the atoms share the space.", "Our own script averages the atoms' charges, and gives any maximum of the density on a bond between two like atoms of a non-metal or metalloid to those atoms.", "Electrons between the atoms, as in an electride, count as an atom's unless the density has a maximum there.", "The values leave out spin–orbit coupling."], "values": {"mean_charges_e": {"Ni": -0.31, "Ta": 1.2, "Te": -0.45}, "mean_basin_volumes_Å3": {"Ni": 12.4, "Ta": 14.9, "Te": 31.7}}, "structure": {"cell": {"a": 8.325, "b": 6.244, "c": 7.884, "beta": 117.76}, "sites": [["Ni", "4e", 0.1163, 0.1436, 0.0578], ["Ta", "4e", 0.0078, 0.5076, 0.8001], ["Te", "4e", 0.222, 0.75, 0.1216], ["Te", "4e", 0.3151, 0.2491, 0.9062]], "relaxed_in": "r²SCAN+rVV10", "starting_structure": "a calculated one from the Open Quantum Materials Database"}, "ground_state": {"method": "r²SCAN+rVV10", "program": "our DFT code", "energy_above_hull_meV_per_atom": 0, "magnetic_order": "none"}, "run_times": {"this_property": ["Our DFT code, r²SCAN+rVV10 single point with Bader charges (16 atoms, 240 k-points): 67 s on 16 vCPUs (Intel Xeon)."]}}